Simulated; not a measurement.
{"formula": "Nb3Au", "space_group": "Pm-3n", "property": "relaxed structure and ground state", "method": {"name": "LAK", "program": "VASP 6.6.1", "in_general": "The crystal is relaxed with density functional theory in VASP, a plane-wave PAW code, using LAK, a meta-GGA functional, with spin. DFT starts from a learned potential's guess (PET-MAD or PET-OMat) where that lies near the starting structure, and from the starting structure too where the guess goes far. A few collinear magnetic orders are tried wherever a moment survives, and the relaxation keeps the starting symmetry unless such an order lowers it. All this is at 0 K, for perfectly ordered crystals, without zero-point energy, spin–orbit coupling, a Hubbard U or long-range dispersion forces. VASP gives the energies, forces and stresses, and our own optimiser moves the atoms and the cell, with the stress corrected for the finite cutoff."}, "values": {"volume_Å3_per_atom": 18.49, "density_g_per_cm3": 10.68, "formation_energy_eV_per_atom": -0.09, "band_gap_eV": 0.0, "magnetic_order": "ferromagnetic", "net_spin_moment_μB_per_formula_unit": 1.23, "largest_atomic_spin_moment_μB": 0.25}, "structure": {"cell": {"a": 5.288}, "sites": [["Nb", "6c", 0.25, 0, 0.5], ["Au", "2a", 0, 0, 0]], "relaxed_in": "LAK", "starting_structure": "a measured one from the Crystallography Open Database", "before_relaxation": {"space_group": "Pm-3n", "cell": {"a": 5.208}, "sites": [["Nb", "6c", 0.25, 0, 0.5], ["Au", "2a", 0, 0, 0]]}}, "measured": ["Measured at an unlisted temperature: a = 5.208 Å (Flükiger et al., Physics Letters A, 1969; COD 1510254). The relaxed volume is 4.7% larger."], "notes_on_the_results": {"notes": ["Relaxed Nb₃Au: space group Pm-3n, 8 atoms in the primitive cell, 18.49 Å³ per atom, 10.68 g/cm³", "Neighbours: Nb has 10 Nb (2 at 2.64 and 8 at 3.24 Å) and 4 Au at 2.96 Å. Au has 12 Nb at 2.96 Å [icosahedron].", "Formation energy: −0.090 eV per atom, from bcc Nb (space group Im-3m) and fcc Au (space group Fm-3m).", "Magnetism: undecided, since the lowest states are too close to rank with confidence. One has opposed spins and no net moment, and the results here are for another, which is ferromagnetic, with a net moment of 1.23 μB per formula unit (μ₀M = 0.194 T). The moments within atomic spheres, whose radii are about 0.4 of each atom's shortest bond and so grow with it, are Nb 0.25, Au 0.06 μB. DFT often gives a metal weak moments that the real one lacks, so these may not be real.", "This is the lowest state found from eight collinear starts. On the structure relaxed from parallel spins, rougher runs with fewer k-points give the states these energies in meV per Nb, by the share of Nb–Nb pairs that are opposed: parallel, 0; all at 2.64 Å (0.3 μB on only 1/3 of the Nb), +7.7; half at 2.64 Å and none at 3.24 Å (0.2 μB on only 2/3 of the Nb), +8.5; no moments, +10.4. With each relaxed and with the full k-points, the best other state lies 3.3 meV per Nb higher. The list leaves out further states, from +11.0 up.", "Band gap (LAK): none, so it is a metal. The density of states at the Fermi level, averaged over about 0.1 eV, is 0.98 per eV per atom. Its spin polarisation is 32%, in favour of the majority spin."]}, "run_times": {"this_calculation": ["VASP, LAK single point, 7 runs (8 atoms): from 1.7 min (32 k-points, spin-polarised, light settings) to 14 min (256 k-points, spin-polarised, light settings) on 4 vCPUs, summing to 50 min.", "VASP, LAK single point, 4 runs (16 atoms, spin-polarised): from 17 min to 59 min (both of those: 128 k-points, light settings) on 16 vCPUs (AMD EPYC), summing to 1.9 h.", "The learned potential PET-OMat, finite-difference Hessian to precondition DFT's relaxation, 2 runs: 12 s (8 atoms) and 14 s (16 atoms) on 4 vCPUs (AMD EPYC).", "VASP, LAK relaxation, 2 runs (spin-polarised, 4 steps): 6.7 min (8 atoms, 128 k-points) and 52 min (16 atoms, 72 k-points) on 16 vCPUs (AMD EPYC).", "VASP, LAK single point with band energies (8 atoms, 500 k-points, bands at 48 k-points, spin-polarised): 4.4 min on 16 vCPUs (AMD EPYC).", "Together these used 51 vCPU-hours."]}}